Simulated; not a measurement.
{"formula": "MgPt2RhO6", "space_group": "Cmmm", "property": "relaxed structure and formation energy", "method": {"name": "r²SCAN", "program": "our DFT code", "known_error": "On oxides and halides in our tests, it missed measured formation enthalpies by 0.07 eV per atom and volumes by 1% on average. Its competing phases and elements may have used any of our builds. Put on one zero, their energies agreed within 0.13 meV per atom in nine of ten, but about one magnetic run in fifty ended in another state."}, "notes": ["A learned potential took the relaxation's first steps, and DFT finished it. No distortion of lower symmetry was looked for, except any that an order of spins or orbitals brings, so the crystal may be unstable against one.", "The values with spin–orbit coupling rest on a further run, with no atom moved and the spins started along c. All the others leave it out. In our tests on six compounds, our DFT code and VASP differed by 0.01 eV per atom on average in the coupling's effect on the formation energy.", "The hull is built from a list of measured and predicted phases of these elements, in the same method. Most of those were relaxed by a learned potential and then loosely by DFT, which in a few left the potential's cell as it was.", "In our tests the cohesive energies of 22 transition metals missed by 0.4 eV per atom on average, and a compound carries its elements' errors in proportion.", "The states at the Fermi level are averaged over about 0.1 eV.", "A label such as O1 counts that element's sites, in the structure's order.", "The formation energy is relative to hcp Mg, fcc Pt, fcc Rh and O₂ molecules.", "Our list of phases has no other structure of this formula, so none was compared.", "Without a U, r²SCAN can turn an insulating oxide or halide with moments into a metal.", "r²SCAN can give a metal moments that are too large, or that the real one lacks, and can choose the wrong order."], "caution": "Some of these results are doubtful; see the notes after them.", "structure": {"cell": {"a": 7.076, "b": 9.992, "c": 3.138}, "sites": [["Mg", "2a", 0, 0, 0], ["Pt", "4f", 0.25, 0.25, 0.5], ["Rh", "2b", 0.5, 0, 0], ["O", "4j", 0, 0.1477, 0.5], ["O", "8p", 0.2088, 0.3724, 0]], "relaxed_in": "r²SCAN", "before_relaxation": {"source": "a calculated one from the Open Quantum Materials Database", "space_group": "Cmmm", "cell": {"a": 7.086, "b": 9.997, "c": 3.168}, "sites": [["Mg", "2a", 0, 0, 0], ["Pt", "4f", 0.25, 0.25, 0.5], ["Rh", "2b", 0.5, 0, 0], ["O", "4j", 0, 0.1455, 0.5], ["O", "8p", 0.2106, 0.3732, 0]]}}, "values": {"formation_energy_eV_per_atom": -1.141, "energy_above_hull_meV_per_atom": 64, "cohesive_energy_eV_per_atom": 4.7, "band_gap_eV": 0.0, "states_at_fermi_level_per_eV_per_atom": 0.34, "unenhanced_sommerfeld_coefficient_mJ_per_K2_per_mol_of_atoms": 0.8, "density_g_per_cm3": 9.18, "volume_Å3_per_atom": 11.09, "magnetic_order": "ferromagnetic", "kind_of_order_is_decided_in_this_method": false, "net_moment_μB_per_formula_unit": 0.38, "formation_energy_with_spin_orbit_eV_per_atom": -1.156, "band_gap_with_spin_orbit_eV": 0.0, "dimensions_of_bonding": 3, "is_polar": false, "nearest_neighbours_Å": {"Rh–O": 1.95, "Pt–O": 2.01, "Mg–O": 2.15}, "neighbours": {"Mg": "8 O (4 at 2.15 and 4 at 2.42 Å) [distorted MgO₈ cube]", "Pt": "6 O (4 at 2.01 and 2 at 2.04 Å) [PtO₆ octahedron, angles 77 to 103°]", "Rh": "4 O at 1.95 Å and 2 Rh at 3.14 Å [RhO₄ square, angles 82 to 98°]", "O1": "2 Pt at 2.04 Å and 2 Mg at 2.15 Å", "O2": "1 Rh at 1.95 Å, 2 Pt at 2.01 Å and 1 Mg at 2.42 Å"}, "shortest_distances_of_other_pairs_Å": {"Mg–Mg": 3.14, "Pt–Pt": 3.14, "Mg–Pt": 3.44, "Pt–Rh": 3.44, "Mg–Rh": 3.54}, "lowest_mixture_of_other_formulas": [{"formula": "MgPt3O6", "space_group": "Cmmm", "share_of_atoms": 0.571, "formation_energy_eV_per_atom": -1.134, "structure_is_from": "the Materials Project"}, {"formula": "RhO2", "space_group": "P4_2/mnm", "share_of_atoms": 0.3, "formation_energy_eV_per_atom": -0.956, "structure_is_from": "the Materials Project"}, {"formula": "Mg6PtO8", "space_group": "Fm-3m", "share_of_atoms": 0.107, "formation_energy_eV_per_atom": -2.526, "structure_is_from": "our own calculations"}, {"formula": "Pt", "share_of_atoms": 0.021}], "energy_above_that_mixture_meV_per_atom": 64}, "notes_on_the_results": {"notes": ["Through its 8 O, Mg shares edges with 2 Mg, 8 Pt and 2 Rh. Through its 6 O, Pt shares edges with 4 Mg and 2 Pt, and corners with 2 Pt (Pt–O–Pt 120°) and 4 Rh. Through its 4 O, Rh shares edges with 2 Mg, and corners with 8 Pt.", "The magnetic order is undecided, since the lowest states are too close to rank with confidence.", "Its states at the Fermi level have no value with spin–orbit coupling, since the ground state and the further runs with it and without it don't all have the same net moment, which may or may not be the coupling's doing."]}, "run_times": {"relaxation_and_ground_state": ["The learned potential PET-MAD, first guess at the structure, which DFT may not use (10 atoms): 13 s on 4 vCPUs (AMD EPYC).", "Our DFT code, r²SCAN single point, 6 runs (10 atoms): from 8 s (256 k-points, light settings) to 17 s (256 k-points, spin-polarised, light settings) on 4 vCPUs (AMD EPYC), summing to 79 s.", "Our DFT code, r²SCAN single point, 8 runs (spin-polarised): from 8 s (20 atoms, 128 k-points, light settings) to 19 s (20 atoms, 384 k-points) on 16 vCPUs (AMD EPYC), summing to 96 s.", "Our DFT code, r²SCAN relaxation, 4 runs (spin-polarised): from 12 s (10 atoms, 360 k-points, 5 steps) to 31 s (20 atoms, 384 k-points, 4 steps) on 16 vCPUs (AMD EPYC), summing to 78 s.", "Our DFT code, r²SCAN single point with band energies (10 atoms, 768 k-points, bands at 335 k-points, spin-polarised): 22 s on 16 vCPUs (AMD EPYC).", "Our DFT code, r²SCAN single point with density of states (10 atoms, 189 k-points, 1,512-point k-mesh for the density of states, spin-polarised): 14 s on 16 vCPUs (AMD EPYC).", "Our DFT code, r²SCAN+SOC single point with density of states (10 atoms, 189 k-points, 1,512-point k-mesh for the density of states): 38 s on 16 vCPUs (AMD EPYC).", "Together these used 72 vCPU-minutes."]}}